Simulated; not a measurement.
{"material": "ZrPtSi", "space_group": "Pnma (62)", "method": "Plane-wave PAW DFT in our DFT code, on a perfect, fully ordered crystal, which may really be disordered, or stable only at another pressure or temperature. The main method, r²SCAN, relaxed it at 0 K within its space group, and searched its primitive cell for a lower electronic or magnetic state. Its Fermi surface is in r²SCAN, PBEsol, LAK (the meta-GGA of Lebeda, Aschebrock and Kümmel), HSE06 and r²SCAN with spin–orbit coupling, all from that structure and any moments, with no further search. Spin–orbit coupling is left out unless it's named. The interpolated bands were cut into sheets at a row of energies, for a thermal mean at 295 K, and Chambers's formula was summed over the electrons' semiclassical orbits on them, without magnetic breakdown. Except in any section on phonons, the scattering isn't calculated. Every state is assumed to have either the same mean free path λ or the same relaxation time, whose size then cancels from the weak-field Hall coefficient.", "definitions": "The Hall tensor R is that of E = (R B) × J, and is negative for electrons. Its mean is a third of its trace. The Hall density is 1/|eR|, from that mean, and counts the carriers only for a single round pocket. ρλ is the resistivity times an equal path, and its mean is that of the mean conductivity. The Hall mobility is the size of the mean R over the mean resistivity, so in an anisotropic metal it mixes directions. It's left out where the anisotropy is extreme, or puts it above the mobility for every choice of axes. The ballistic conductance is per area of the named plane. x lies along a, y in the plane of a and b, and z at right angles to both.", "tests": "Our tests, as shares of a Hall tensor's largest component (or of 0.5e-10 m³/C, if that is more), for assumed scattering: in the main method, finer meshes and sheets moved about 4,000 metals' tensors at 0 K by a median 0.3%, about one in 100 by over 10%, and the worst by 56%. Our own sum over the triangles stands in for the orbits where the usual sheets failed, where ρλ differs over tenfold between directions, or where the tensors at 0 and 295 K lie very far apart. In PBEsol, VASP with BoltzTraP2 repeated 131 cells of up to 8 atoms within a median 2.5% for equal paths and 5% for equal times, though a tenth were over about 20% off, and the worst 73%. The finer settings moved the mean transverse magnetoresistance at 100 T nm by a median 0.3% of itself and up to 20%, where it's over 0.001%. HSE06's k-mesh is twice as coarse as the others', and neither it nor the phonons' meshes were tested.", "lab_check": "Our Hall coefficients missed their lab check, which was fixed beforehand for equal paths. In 15 nonmagnetic compounds at room temperature, two of them silicides and none an aluminide, the main method's differed from the measured ones by a median 59%, with one sign wrong, and 5 of 14 elements' signs were wrong too. For equal times the compounds' differed by 57%, with no sign wrong. With the phonons' own scattering they differed by 39%, with no sign wrong, in the 14 that gave a value. Most of the measurements are of films or were read off figures, and three doubtful ones were left out. Other studies of three of our worst misses, which we looked for only afterwards, differ from those used by up to tenfold and lie nearer to ours, so these figures may overstate our errors up to twofold.", "series": ["Crystals in Pnma with 4 Pt, 4 Si and 4 X in the primitive cell: Hall coefficients", "Crystals in Pnma with 4 Si, 4 Zr and 4 X in the primitive cell: Hall coefficients"], "doubts": ["Some of these results are doubtful; see the notes after them."], "with_the_phonons'_scattering": "Its phonons weren't calculated, so its stability is unchecked too.", "Hall_coefficient_at_295_K_for_assumed_scattering_1e-10_m3_C": {"r²SCAN": {"equal_mean_free_paths": {"field along a": -154.0, "field along b": 68.2, "field along c": 86.1, "mean": 0.071}, "equal_relaxation_times": {"field along a": -190.0, "field along b": 39.1, "field along c": 38.1, "mean": -37.7}}, "PBEsol": {"equal_mean_free_paths": {"field along a": -117.0, "field along b": 64.8, "field along c": 72.5, "mean": 6.88}, "equal_relaxation_times": {"field along a": -153.0, "field along b": 34.5, "field along c": 20.6, "mean": -32.7}}, "LAK": {"equal_mean_free_paths": {"field along a": -154.0, "field along b": 68.0, "field along c": 83.7, "mean": -0.74}, "equal_relaxation_times": {"field along a": -189.0, "field along b": 40.7, "field along c": 34.3, "mean": -38.0}}, "HSE06": {"equal_mean_free_paths": {"field along a": -185.0, "field along b": 66.5, "field along c": 99.2, "mean": -6.4}, "equal_relaxation_times": {"field along a": -205.0, "field along b": 49.0, "field along c": 45.8, "mean": -36.6}}, "r²SCAN with spin–orbit coupling": {"equal_mean_free_paths": {"field along a": -168.0, "field along b": 65.0, "field along c": 88.8, "mean": -4.58}, "equal_relaxation_times": {"field along a": -195.0, "field along b": 48.9, "field along c": 46.4, "mean": -33.2}}}, "its_mean_for_equal_paths": {"sign": "The methods disagree on its sign.", "range_across_methods_1e-10_m3_C": 13.3, "as_percent_of_their_mean_size": 360.0, "equal_times_give_the_opposite_sign_in": ["r²SCAN", "PBEsol"]}, "by_band_in_r²SCAN_for_equal_paths": {"about": "The bands near the Fermi level, upwards in energy, but for those with next to no part. Two that a screw axis sticks together on a face of the zone count as one.", "bands": [{"percent_of_the_conductivity": 45.9, "part_of_the_mean_Hall_coefficient_1e-10_m3_C": 96.4}, {"percent_of_the_conductivity": 54.1, "part_of_the_mean_Hall_coefficient_1e-10_m3_C": -96.3}]}, "magnetoresistance": {"about": "The rise of the resistivity in a field, in % and to no finer than 0.001, for equal paths. It depends only on the field times the path. A mean is over fields and currents along x, y and z. These values have no lab check.", "transverse_mean": {"r²SCAN": {"100 T nm": 4.1, "1000 T nm": 150.0}, "PBEsol": {"100 T nm": 3.8, "1000 T nm": 130.0}, "LAK": {"100 T nm": 4.1, "1000 T nm": 150.0}, "HSE06": {"100 T nm": 4.6, "1000 T nm": 160.0}, "r²SCAN with spin–orbit coupling": {"100 T nm": 5.0, "1000 T nm": 160.0}}, "longitudinal_mean": {"r²SCAN": {"100 T nm": 1.1, "1000 T nm": 17.0}, "PBEsol": {"100 T nm": 1.0, "1000 T nm": 16.0}, "LAK": {"100 T nm": 1.0, "1000 T nm": 17.0}, "HSE06": {"100 T nm": 1.1, "1000 T nm": 16.0}, "r²SCAN with spin–orbit coupling": {"100 T nm": 0.85, "1000 T nm": 11.0}}, "in_r²SCAN_at_100_T_nm": {"field along x": {"current along x": 1.4, "current along y": 4.7, "current along z": 8.8}, "field along y": {"current along x": 1.8, "current along y": 0.46, "current along z": 1.8}, "field along z": {"current along x": 4.1, "current along y": 3.1, "current along z": 1.3}}}, "Fermi_surface": {"r²SCAN": {"rho_lambda_1e-16_ohm_m2": {"along a": 176.0, "along b": 101.0, "along c": 152.0, "mean": 136.0}, "mean_speed_1e5_m_s": 3.41, "ballistic_conductance_1e15_S_m2": {"(001)": 0.0516, "(100)": 0.0452, "(010)": 0.0656, "(110)": 0.0625, "(101)": 0.049, "(011)": 0.0628, "(111)": 0.0609}}, "PBEsol": {"rho_lambda_1e-16_ohm_m2": {"along a": 150.0, "along b": 93.7, "along c": 130.0, "mean": 120.0}, "mean_speed_1e5_m_s": 3.14, "ballistic_conductance_1e15_S_m2": {"(001)": 0.0592, "(100)": 0.0523, "(010)": 0.0716, "(110)": 0.0688, "(101)": 0.0566, "(011)": 0.0698, "(111)": 0.068}}, "LAK": {"rho_lambda_1e-16_ohm_m2": {"along a": 178.0, "along b": 103.0, "along c": 159.0, "mean": 139.0}, "mean_speed_1e5_m_s": 3.52, "ballistic_conductance_1e15_S_m2": {"(001)": 0.0498, "(100)": 0.0445, "(010)": 0.0645, "(110)": 0.0616, "(101)": 0.0477, "(011)": 0.0616, "(111)": 0.0598}}, "HSE06": {"rho_lambda_1e-16_ohm_m2": {"along a": 208.0, "along b": 107.0, "along c": 201.0, "mean": 157.0}, "mean_speed_1e5_m_s": 4.14, "ballistic_conductance_1e15_S_m2": {"(001)": 0.041, "(100)": 0.0382, "(010)": 0.06, "(110)": 0.0566, "(101)": 0.0402, "(011)": 0.0565, "(111)": 0.0544}}, "r²SCAN with spin–orbit coupling": {"rho_lambda_1e-16_ohm_m2": {"along a": 193.0, "along b": 111.0, "along c": 179.0, "mean": 152.0}, "mean_speed_1e5_m_s": 3.06, "ballistic_conductance_1e15_S_m2": {"(001)": 0.0446, "(100)": 0.0413, "(010)": 0.0591, "(110)": 0.0564, "(101)": 0.0431, "(011)": 0.0565, "(111)": 0.0547}}}, "at_0_K": {"Hall_coefficient_1e-10_m3_C": {"r²SCAN": {"equal_mean_free_paths": {"field along a": -295.0, "field along b": 53.1, "field along c": 92.8, "mean": -49.8}, "equal_relaxation_times": {"field along a": -316.0, "field along b": 38.7, "field along c": 44.1, "mean": -77.7}}, "PBEsol": {"equal_mean_free_paths": {"field along a": -247.0, "field along b": 48.6, "field along c": 79.7, "mean": -39.5}, "equal_relaxation_times": {"field along a": -265.0, "field along b": 33.7, "field along c": 25.5, "mean": -68.6}}, "LAK": {"equal_mean_free_paths": {"field along a": -309.0, "field along b": 57.5, "field along c": 89.6, "mean": -54.1}, "equal_relaxation_times": {"field along a": -334.0, "field along b": 41.6, "field along c": 38.8, "mean": -84.6}}, "HSE06": {"equal_mean_free_paths": {"field along a": -203.0, "field along b": 67.1, "field along c": 108.0, "mean": -9.49}, "equal_relaxation_times": {"field along a": -200.0, "field along b": 51.9, "field along c": 51.2, "mean": -32.1}}, "r²SCAN with spin–orbit coupling": {"equal_mean_free_paths": {"field along a": -247.0, "field along b": 35.0, "field along c": 95.5, "mean": -38.9}, "equal_relaxation_times": {"field along a": -241.0, "field along b": 48.5, "field along c": 61.6, "mean": -43.8}}}, "largest_change_of_a_component_with_finer_meshes_and_sheets_in_r²SCAN": {"equal_mean_free_paths": {"1e-10_m3_C": 0.11, "percent_of_the_largest_component": 0.0}, "equal_relaxation_times": {"1e-10_m3_C": 0.092, "percent_of_the_largest_component": 0.0}}}, "copper_calculated_likewise": {"Hall_coefficient_at_295_K_1e-10_m3_C": {"with_the_phonons'_scattering": {"r²SCAN": -0.399, "PBEsol": -0.389, "RPBE": -0.477}, "equal_mean_free_paths": {"r²SCAN": -0.357, "PBEsol": -0.358, "LAK": -0.35, "HSE06": -0.375}, "equal_relaxation_times": {"r²SCAN": -0.452, "PBEsol": -0.453, "LAK": -0.444, "HSE06": -0.472}}, "transverse_magnetoresistance_at_100_T_nm_percent": {"r²SCAN": 0.027, "PBEsol": 0.027, "LAK": 0.027, "HSE06": 0.028}}, "structure_in_r²SCAN": {"conventional_cell": {"lengths_A": [6.6285, 3.9126, 7.5664], "angles_deg": [90.0, 90.0, 90.0]}, "primitive_vectors_A": [[6.6285, 0.0, 0.0], [0.0, 3.9126, 0.0], [0.0, 0.0, 7.5664]], "fractional_sites": [["Zr", 0.024, 0.25, 0.178], ["Zr", 0.476, 0.75, 0.678], ["Zr", 0.976, 0.75, 0.822], ["Zr", 0.524, 0.25, 0.322], ["Pt", 0.1453, 0.25, 0.5648], ["Pt", 0.3547, 0.75, 0.0648], ["Pt", 0.8547, 0.75, 0.4352], ["Pt", 0.6453, 0.25, 0.9352], ["Si", 0.264, 0.25, 0.8785], ["Si", 0.236, 0.75, 0.3785], ["Si", 0.736, 0.75, 0.1215], ["Si", 0.764, 0.25, 0.6215]]}, "notes_on_the_results": {"doubts": ["In HSE06 and r²SCAN with spin–orbit coupling its Fermi surface is small, so a slight shift of its bands or slight doping could change these values greatly.", "The mean Hall coefficient's sign depends on the scattering: r²SCAN's for equal paths is the opposite of that for equal times, and so may be wrong.", "In r²SCAN its bands' parts of the mean Hall coefficient for equal paths nearly cancel, so unequal scattering could change even its sign."]}, "run_times": ["r²SCAN relaxation of the crystal, with a search for lower electronic states, in our DFT code (12 atoms): 222 s on 32 vCPUs (Intel Xeon).", "r²SCAN Fermi sheets at 295 K, with their orbits in a magnetic field, in our DFT code (12 atoms): 149 s on 16 vCPUs (Intel Xeon).", "r²SCAN Fermi sheets at 0 K, with their orbits in a magnetic field, in our DFT code, 2 runs (12 atoms): 59 to 66 s each on 16 vCPUs (AMD EPYC, Intel Xeon).", "PBEsol Fermi sheets at 295 K, with their orbits in a magnetic field, in our DFT code (12 atoms): 203 s on 16 vCPUs (Intel Xeon).", "PBEsol Fermi sheets at 0 K, with their orbits in a magnetic field, in our DFT code (12 atoms): 39 s on 16 vCPUs (Intel Xeon).", "LAK Fermi sheets at 295 K, with their orbits in a magnetic field, in our DFT code (12 atoms): 65 s on 16 vCPUs (AMD EPYC 9R45).", "LAK Fermi sheets at 0 K, with their orbits in a magnetic field, in our DFT code (12 atoms): 44 s on 16 vCPUs (Intel Xeon).", "HSE06 Fermi sheets at 295 K, with their orbits in a magnetic field, in our DFT code (12 atoms): 122 s on 16 vCPUs (AMD EPYC).", "HSE06 Fermi sheets at 0 K, with their orbits in a magnetic field, in our DFT code (12 atoms): 77 s on 16 vCPUs (AMD EPYC).", "r²SCAN with spin–orbit coupling Fermi sheets at 295 K, with their orbits in a magnetic field, in our DFT code (12 atoms): 318 s on 16 vCPUs (Intel Xeon).", "r²SCAN with spin–orbit coupling Fermi sheets at 0 K, with their orbits in a magnetic field, in our DFT code (12 atoms): 171 s on 16 vCPUs (Intel Xeon)."]}